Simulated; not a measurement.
{"formula": "Ag12ZnAl3", "space_group": "P4/mmm", "property": "Bader charges", "method": {"name": "r²SCAN, with Bader's analysis of the density", "program": "our DFT code", "known_error": "In our tests on over 100 crystals, our DFT code's and VASP's mean charges of an element differed by 0.01 e in the median, and by about 0.3 e at most, in perchlorates, where our DFT code's match a calculation with all the electrons."}, "notes": ["Sites are numbered by element in the order of the structure's list, and are given only where an element's atoms differ by 0.05 e or more.", "A Bader charge is not an oxidation state: in a salt it's usually smaller, and in an alloy it also counts how the atoms share the space.", "Our own script averages the atoms' charges, and gives any maximum of the density on a bond between two like atoms of a non-metal or metalloid to those atoms.", "Electrons between the atoms, as in an electride, count as an atom's unless the density has a maximum there."], "structure": {"cell": {"a": 4.067, "c": 16.072}, "sites": [["Ag", "1a", 0, 0, 0], ["Ag", "1b", 0, 0, 0.5], ["Ag", "2g", 0, 0, 0.2491], ["Ag", "4i", 0, 0.5, 0.1245], ["Ag", "4i", 0, 0.5, 0.3745], ["Zn", "1c", 0.5, 0.5, 0], ["Al", "1d", 0.5, 0.5, 0.5], ["Al", "2h", 0.5, 0.5, 0.249]], "relaxed_in": "r²SCAN", "starting_structure": "a calculated one from the Alexandria database"}, "values": {"mean_charges_e": {"Ag": -0.28, "Zn": 0.32, "Al": 1.01}, "charges_of_unlike_sites_e": {"Ag1": -0.11, "Ag2": -0.33, "Ag3": -0.32, "Ag4": -0.23, "Ag5": -0.34}, "mean_basin_volumes_Å3": {"Ag": 18.0, "Zn": 13.9, "Al": 12.0}}, "ground_state": {"method": "r²SCAN", "program": "our DFT code", "energy_above_hull_meV_per_atom": 43, "magnetic_order": "none"}, "run_times": {"this_property": ["Our DFT code, r²SCAN single point with Bader charges (16 atoms, 768 k-points): 19 s on 16 vCPUs (AMD EPYC)."]}}